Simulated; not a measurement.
{"formula": "Ga3AlN4", "space_group": "P-43m", "property": "point defect", "of": {"defect": "Mg on Ga's site"}, "method": {"name": "r²SCAN supercell at one k-point, searched from several starting structures in PBEsol, relaxed in VASP, given its energies by single points in our DFT code, corrected for its size, and set against HSE06's band edges", "program": "VASP 6.6.1 for the supercells' structures, with our DFT code for their energies, our DFT code for the band edges and the permittivity, and pydefect 0.10.1 for the correction", "known_error": "Twenty-four acceptors' levels were 0.26 eV from measured ones on average, and mostly too deep, and localised holes were up to 0.8 eV too deep; formation energies were 0.5 eV off for Schottky and Frenkel pairs, nearly all in halides, and a like calculation of neutral oxygen vacancies was 0.8 eV off. All those tests but the oxygen vacancies' had VASP's energies for the supercells, and not our DFT code's. The cells weren't relaxed again in our DFT code, which would usually change the energies only slightly."}, "notes": ["Charges from +1 to −1 were calculated, in a supercell of 72 atoms whose images lie 10.0 Å apart. There, at one mean-value k-point, away from Γ, VASP relaxed seven defect structures with PBEsol, and then, with r²SCAN, the best at each charge that the defect held. A relaxation stops, often at its first step in the second functional, once it is predicted to gain under 4 meV more in the first or 8 meV in the second, and that gain is counted. One that runs out of steps may have up to 50 meV left. The size correction (after Kumagai and Oba) uses a static permittivity of 9.4.", "The remaining notes are on the crystal's structure and ground state.", "The gap in r²SCAN is typically 20 to 30% too narrow, by our tests."], "caution": "Some of these results are doubtful; see the notes after them.", "structure": {"cell": {"a": 4.466}, "sites": [["Ga", "3c", 0, 0.5, 0.5], ["Al", "1a", 0, 0, 0], ["N", "4e", 0.2447, 0.2447, 0.2447]], "relaxed_in": "r²SCAN", "starting_structure": "a calculated one from the Open Quantum Materials Database"}, "values": {"host_band_gap_eV": 3.63, "stable_charges": [0, -1], "further_charges_may_be_stable": true, "transition_levels": [{"charges": "0/-1", "above_valence_band_eV": 0.68, "below_conduction_band_eV": 2.95}], "formation_energy_with_fermi_level_at_valence_band_top_eV": {"0": 2.18, "-1": 2.86}, "formation_energy_with_fermi_level_in_mid_gap_eV": 1.05, "growth_for_these_energies": {"favours_the_defect": "most", "chemical_potentials_from_elements_at_0_K_eV": {"Mg": -0.85, "Ga": -0.28}, "in_equilibrium_with": ["the phases into which the crystal would decompose, in its place", "N₂ gas at 1000 K and 1 bar", "solid AlN from the Materials Project", "solid Mg₃N₂ from the Materials Project"]}, "unpaired_electrons": {"0": 1, "-1": 0}}, "ground_state": {"method": "r²SCAN", "program": "our DFT code", "energy_above_hull_meV_per_atom": 12, "magnetic_order": "none"}, "notes_on_the_results": {"notes": ["Aligned by the mean electrostatic potential, HSE06's valence-band top lies 0.59 eV below r²SCAN's, and its conduction-band bottom 0.24 eV above r²SCAN's, whose gap is 2.80 eV with the supercell's settings. Unless it is said below, a deep level stays put while those edges move, so its depth changes by that edge's shift.", "The formation energies and levels are from single points in our DFT code with r²SCAN, at the same k-point, on the structures that VASP relaxed: the perfect cell's and the defect's at charges of +1 and −1, and also as the trapped hole distorts it. The elements' energies are our DFT code's too, as the chemical potentials are. The structures, the spins, the orbitals that decide which states count and the relaxation that follows a capture are VASP's. So are r²SCAN's own gap and band edges above.", "At the level (0/−1) the hole is localised on a single N (one with 1 Al, 2 Ga and 1 Mg neighbours), though it is at the point of spreading. Its energy is taken from the orbital that it empties, in the distorted cell with that orbital filled, since r²SCAN would spread it out, and moves with the valence-band top from r²SCAN to HSE06. In our tests holes that spread this far over their neighbours came out 0.2 to 0.3 eV too deep in a cell of the usual size. It isn't known whether the defect can turn positive, since no starting structure put a second hole into the first one's distortion.", "At a charge of −1, it has 4 N at 2.03 Å, where Ga had 4 N at 1.95 Å. At a charge of 0 the defect has the localised hole. 50% of its orbital is on one N, with 6% on another N nearby. The first N's bond to Al, of 1.85 Å, lengthens by 0.07 Å, its 2 bonds to Ga, of 1.91 Å, lengthen by 0.06 Å, and its bond to Mg, of 2.03 Å, lengthens by 0.16 Å.", "These energies put the crystal 12 meV per atom above its competing phases of other formulas, which is within the functional's error, so it is taken as level with them, which narrows the chemical potentials' range or fixes them.", "The following capture's numbers are only for information, and aren't settled, since the carrier is loosely trapped, and in GaN such a one's emission came out 0.8 eV too low. At a charge of 0 the defect can capture an electron from the conduction-band bottom, which frees 2.95 eV. The atoms then move, by 1.5 amu^½ Å in mass-weighted distance, and give 0.75 eV to phonons, so the emission peaks at 2.20 eV. Of that relaxation, 0.20 eV is the correction for the cell's size, mostly for the ions' polarisation beyond it. The motion and its forces are only those within the cell. By the forces that set off that motion, the phonons' mean energy is 65 meV, and so the Huang–Rhys factor is 11. That makes the band 0.52 eV wide at half its height in the cold, and 0.56 eV at 300 K. The two states' parabolas cross 1.6 eV up, which is the classical barrier to capture without light. Any error in HSE06's gap passes into these energies.", "With the Fermi level at the valence-band top, the formation energy is 3.86 eV at a charge of +1. By these runs that charge is never stable, and in a larger cell the defect may not keep it.", "N₂ is taken as no richer than at 1000 K and 1 bar, and all else is at 0 K. With the Fermi level less than 0.77 eV below the conduction-band bottom its energy is below zero, so it would form until it had pushed the Fermi level back.", "Only the nearest neighbours are listed, so longer bonds may be left out. HSE06 often makes so wide a gap too narrow, by a few tenths of an eV or, in the widest, by over 2 eV, so levels may lie further from one edge or both than is given, and one just inside the true gap may be missed. The edges' error also passes into the formation energies of charged states, and of those with a shallow or localised carrier.", "The remaining notes are on the crystal's structure and ground state.", "Another structure of this formula, one from the Materials Project in space group Pm, lies 8 meV per atom below the crystal."]}, "run_times": {"this_property": ["Our DFT code, r²SCAN single point, 5 runs: from 5 s (8 atoms, 5×5×5 k-mesh) to 41 s (72 atoms, 1 k-point) on 4 vCPUs, summing to 1.8 min.", "Our DFT code, HSE06 single point (8 atoms, 5×5×5 k-mesh): 6 s on 16 vCPUs (AMD EPYC).", "Our DFT code, r²SCAN single point with band energies, 2 runs (8 atoms, 256 k-points): 6 s (bands at 4 k-points) and 6 s (bands at 19 k-points) on 4 vCPUs.", "Our DFT code, r²SCAN DFPT Γ-point phonons, permittivity and Born charges with their ground state (8 atoms, 256 k-points, further k-points of its own for the field's response): 11 s on 16 vCPUs (AMD EPYC).", "pydefect, finite-size charge corrections, 10 runs: 2 to 3 s each on 4 vCPUs (AMD EPYC), summing to 22 s.", "Its runs, timed or not, include those on the perfect crystal, and any on an element, but not those behind its hull of competing phases."]}}